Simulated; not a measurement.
{"formula": "AlSb", "space_group": "P6_3mc", "property": "point defect", "of": {"defect": "Si on Al's site"}, "method": {"name": "r²SCAN+rVV10 supercell at one k-point, searched from several starting structures in PBEsol, corrected for its size, and set against HSE06's band edges", "program": "VASP 6.6.1, with our DFT code for the band edges and the permittivity, and pydefect 0.10.1 for the correction"}, "notes": ["Charges from +1 to −3 were calculated, in a supercell of 48 atoms whose images lie 11.2 Å apart. There, at one mean-value k-point, away from Γ, VASP relaxed 21 defect structures with PBEsol, and then, with r²SCAN+rVV10, the best at each charge that the defect held. A relaxation stops, often at its first step in the second functional, once it is predicted to gain under 4 meV more in the first or 8 meV in the second, and that gain is counted. One that runs out of steps may have up to 50 meV left. The size correction (after Kumagai and Oba) uses a static permittivity of 11.1 to 11.7 by axis.", "The remaining notes are on the crystal's structure and ground state.", "The gap in r²SCAN+rVV10 is typically 20 to 30% too narrow, by our tests.", "With spin–orbit coupling a gap in r²SCAN+rVV10 is usually too narrow, so it needn't be nearer the real one than the gap without."], "caution": "Some of these results are doubtful; see the notes after them.", "values": {"host_band_gap_eV": 1.64, "stable_charges": [1, 0, -1], "transition_levels": [{"charges": "+1/0", "above_valence_band_eV": 1.29, "below_conduction_band_eV": 0.35}, {"charges": "0/-1", "above_valence_band_eV": 1.31, "below_conduction_band_eV": 0.32}], "formation_energy_with_fermi_level_at_valence_band_top_eV": {"+1": 0.18, "0": 1.47, "-1": 2.78, "-2": 4.87}, "formation_energy_with_fermi_level_in_mid_gap_eV": 1.0, "growth_for_these_energies": {"favours_the_defect": "most", "chemical_potentials_from_elements_at_0_K_eV": {"Si": 0.0, "Al": -0.46}, "in_equilibrium_with": ["elemental Sb", "elemental Si"]}, "unpaired_electrons": {"+1": 0, "0": 1, "-1": 0}}, "structure": {"cell": {"a": 4.339, "c": 7.156}, "sites": [["Al", "2b", "1/3", "2/3", 0], ["Sb", "2b", "1/3", "2/3", 0.3736]], "relaxed_in": "r²SCAN+rVV10", "starting_structure": "a calculated one from the Materials Project"}, "ground_state": {"method": "r²SCAN+rVV10", "program": "our DFT code", "energy_above_hull_meV_per_atom": 7, "magnetic_order": "none"}, "notes_on_the_results": {"notes": ["Aligned by the mean electrostatic potential, HSE06's valence-band top lies 0.20 eV below r²SCAN+rVV10's, and its conduction-band bottom 0.05 eV above r²SCAN+rVV10's, whose gap is 1.39 eV with the supercell's settings. These values leave out spin–orbit coupling, which narrows the ground state's gap by 0.22 eV. Unless it is said below, a deep level stays put while those edges move, so its depth changes by that edge's shift.", "At a charge of 0 the electron has a wide orbital made of the band's own states, so that electron's energy is counted from the conduction-band bottom, and moves with it from r²SCAN to HSE06.", "At a charge of +1, it has 4 Sb at 2.62 Å, where Al had 4 Sb at 2.67 Å. At a charge of 0, with one unpaired electron and 32% of the atoms' spin on one Si, it has 4 Sb at 2.66 Å, where Al had 4 Sb at 2.67 Å. At a charge of −1, it has 3 Sb at 2.65 Å and 2 Al at 3.04 to 3.15 Å, where Al had 4 Sb at 2.67 Å (of which 1 Sb is now 4.13 Å away), and lies 1.8 Å off the site.", "The following capture's numbers are only for information, and aren't settled, since a carrier has a wide orbital, which so small a cell confines. At a charge of 0 the defect can capture a hole from the valence-band top, which frees 1.29 eV. The atoms then move, by 1.6 amu^½ Å in mass-weighted distance, and give 0.08 eV to phonons, so the emission peaks at 1.20 eV. They relax too little within the cell for the phonons' energy to be told from noise, but by a classical estimate the band is 0.16 eV wide at half its height at 300 K. As it came, that energy is 28 meV, for a Huang–Rhys factor of 3.0, which is only for information. The two states' parabolas cross 4.3 eV up, which is the classical barrier to capture without light. Any error in HSE06's gap passes into these energies.", "With the Fermi level at the valence-band top, the formation energy is 7.16 eV at a charge of −3. By these runs that charge is never stable, and in a larger cell the defect may not keep it.", "At a charge of −2, where it isn't stable, the last carriers may be the band's own, which only so small a cell holds near the defect. The charge 0 is stable by only 0.01 eV, which is within this method's error, so it may not be stable at all. Only the nearest neighbours are listed, so longer bonds may be left out.", "The remaining notes are on the crystal's structure and ground state.", "The crystal lies 7 meV per atom above another structure of this formula, a measured one (COD 9008832) in space group F-43m."], "on_the_method": {"known_error": "Twenty donors' levels were 0.15 eV from measured ones on average, but the seven deeper than 0.1 eV were 0.4 off and the worst 1.4; formation energies were 0.5 eV off for Schottky and Frenkel pairs, nearly all in halides, and a like calculation of neutral oxygen vacancies was 0.8 eV off."}}, "run_times": {"this_property": ["Our DFT code, r²SCAN single point, 2 runs (4 atoms): 5 s (108 k-points) and 6 s (486 k-points) on 4 vCPUs (AMD EPYC).", "Our DFT code, r²SCAN single point with band energies, 3 runs (4 atoms): from 5 s (108 k-points, bands at 23 k-points) to 9 s (196 k-points, bands at 4 k-points) on 4 vCPUs, summing to 22 s.", "Our DFT code, HSE06 single point with band energies (4 atoms, 144 k-points, bands at 1 k-point): 10 s on 16 vCPUs (AMD EPYC).", "Our DFT code, r²SCAN DFPT Γ-point phonons, permittivity and Born charges with their ground state (4 atoms, 245 k-points, 600-point k-mesh for the density and further k-points of its own for the field's response): 1.9 min on 4 vCPUs (Intel Xeon).", "pydefect, finite-size charge corrections, 25 runs: 2 to 3 s each on 4 vCPUs (AMD EPYC), summing to 63 s.", "Its runs, timed or not, include those on the perfect crystal, and any on an element, but not those behind its hull of competing phases."]}}